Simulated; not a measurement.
{"formula": "RbBiZnF6", "space_group": "P-31c", "property": "refractive index and optical absorption", "method": {"name": "r²SCAN by independent particles, moved to HSE06's gap, without excitons, local fields, phonons or spin–orbit coupling", "program": "dft", "known_error": "In our tests on 54 crystals with direct gaps over 1.2 eV, it missed the refractive index measured below the gap by 3% on average, while Abbe numbers were about a quarter too high, and absorption near the edge was often only half the measured."}, "notes": ["If p, d or f levels of Bi form a band edge, spin–orbit coupling mixes them, which can shrink the spread between polarisations.", "The onsets share the error of HSE06's gap. In our tests on 56 compounds of Tl, Pb or Bi, HSE06 without spin–orbit coupling missed the measured gap by 0.5 eV on average, and was usually too wide.", "The remaining notes are on the crystal's structure and ground state.", "Without spin–orbit coupling, the gap in r²SCAN of a compound of Pb, Bi or Po can be far wider than the real one, as it is in PbTe and Bi₂Te₃.", "With spin–orbit coupling a gap in r²SCAN is usually too narrow, so it needn't be nearer the real one than the gap without."], "caution": "Some of these results are doubtful; see the notes after them.", "values": {"refractive_index_at_long_wavelengths": 1.52, "electronic_permittivity": 2.31, "refractive_index_at_589_nm": 1.54, "refractive_index_at_589_nm_by_polarisation": {"across c": 1.55, "along c": 1.51}, "birefringence_at_long_wavelengths": 0.04, "birefringence_at_589_nm": 0.042, "abbe_number": 44, "onset_of_direct_absorption_at_1_per_μm_eV": 6.2, "onset_above_band_gap_eV": 0.27, "onset_of_direct_absorption_at_10_per_μm_eV": 6.4, "direct_absorption_at_589_nm_per_μm": 0, "efficiency_of_an_ideal_solar_cell_0.5_μm_thick_by_direct_absorption_percent": 0.0}, "structure": {"cell": {"a": 5.834, "c": 11.673}, "sites": [["Rb", "2b", 0, 0, 0], ["Bi", "2c", "1/3", "2/3", 0.25], ["Zn", "2d", "2/3", "1/3", 0.25], ["F", "12i", 0.029, 0.3936, 0.6519]], "relaxed_in": "r²SCAN", "starting_structure": "a calculated one from the Alexandria database"}, "ground_state": {"method": "r²SCAN", "program": "dft", "energy_above_hull_meV_per_atom": 82, "magnetic_order": "none"}, "notes_on_the_results": {"notes": ["Every transition is moved up by 0.97 eV, which makes the least direct gap 6.20 eV, as in HSE06. The band gap in HSE06 is 5.92 eV, and without phonons nothing is absorbed between the two.", "The transition across r²SCAN's least direct gap, at Γ, is allowed: its Kane energy 2|p|²/m is 1.25 eV, as a mean over polarisations (0.00 across c and 3.8 along c).", "Some polarisation reaches 1 per μm at 6.20 eV, and at 6.46 eV all of them do, a spread of 0.27 eV. By axis, it is first reached at 6.46 eV across c and 6.20 eV along c.", "Up to 13 eV, the mean ε₂, smoothed by 0.1 eV, has 5 peaks, of which the lowest in energy and the most prominent are 2.3 at 6.6 eV, 2.8 at 7.1 eV, 2.0 at 9.0 eV and 2.0 at 9.6 eV.", "Spin–orbit coupling, which is left out, narrows the least direct gap by 0.71 eV, and may move the onsets by as much."]}, "run_times": {"this_property": ["HSE06 single point with band energies (18 atoms, 32 k-points, bands at 1 k-point): 31 s on 16 vCPUs (Intel Xeon).", "r²SCAN single point with independent-particle optics (18 atoms, 75 k-points, 146 bands, k·p interpolation between the k-points): 97 s on 4 vCPUs (Intel Xeon).", "r²SCAN single point with independent-particle optics (18 atoms, 75 k-points, 1 k-point for the optics, 40 empty bands): 28 s on 4 vCPUs (Intel Xeon).", "Together these used 17 vCPU-minutes."]}}